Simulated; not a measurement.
{"formula": "Cs2AuBr5", "space_group": "I4mm", "property": "orbital make-up of the electronic states", "method": {"name": "r²SCAN+rVV10, with Löwdin's projections of the states", "program": "our DFT code", "known_error": "In our tests on 61 crystals, our DFT code and VASP agreed within 0.05 eV on a centre and 1 point on a share nine times in ten, but another choice of orbitals often changes a share by 10 to 60% of itself, and typically moves a centre by 0.1 eV, or by 0.3 for an early metal's d and 0.7 for a metal's p."}, "notes": ["Our DFT code projects the states on free atoms' orbitals, made orthogonal by Löwdin's method, and our own script averages over energy, so counts and shares are approximate.", "A shell's centre is the mean energy of the middle 80% of its filled states, over all its element's atoms, and its marks are the means around their 10% and 90% points. Its count includes its share of the bonds, so a formally empty shell has one too.", "Energies are from the valence-band top, and states are counted down to −12 eV, or −17 for Cs 5p and Br 4p. A shell may have gaps between its marks, so its centre is a mean and needn't be a level. Weight in a distant band can pull a mark far out, and the centre too.", "The shares of the highest filled and the lowest empty state are means over any states that are degenerate with them. Those within 0.3 eV can differ, since a flatter band nearby can outweigh that state.", "The rest of the states lies in shells that aren't named, such as most elements' outer s, or in no orbital, as between the atoms. Most metals' empty p shells aren't projected on, so their neighbours' counts and shares take in part of that weight.", "The empty d shell of Cs isn't projected on, so the other atoms' shares take in part of that weight.", "These states are calculated without spin–orbit coupling, which would split Au 5d, Br 4p and Cs 5p."], "caution": "The crystal's structure or ground state is in some doubt; see the notes after the results.", "values": {"filled_shells": {"Cs 5p": {"electrons_per_atom": 6.0, "centre_eV": -7.2, "lower_mark_eV": -7.3, "upper_mark_eV": -7.0}, "Au 5d": {"electrons_per_atom": 9.2, "centre_eV": -4.04, "lower_mark_eV": -5.5, "upper_mark_eV": -1.5}, "Br 4p": {"electrons_per_atom": 5.5, "centre_eV": -1.87, "lower_mark_eV": -4.4, "upper_mark_eV": -0.5}}, "shares_within_0.3_eV_of_the_valence_band_top_percent": {"Br 4p": 91, "Au 5d": 6, "the rest": 3}, "shares_within_0.3_eV_of_the_conduction_band_bottom_percent": {"Br 4p": 72, "Au 5d": 25, "the rest": 3}, "shares_of_the_highest_filled_state_percent": {"Br 4p": 86, "Au 5d": 8, "the rest": 6}, "shares_of_the_lowest_empty_state_percent": {"Br 4p": 73, "Au 5d": 24, "the rest": 4}}, "structure": {"cell": {"a": 7.593, "c": 10.306}, "sites": [["Cs", "4b", 0, 0.5, 0], ["Au", "2a", 0, 0, 0.2349], ["Br", "2a", 0, 0, 0.9361], ["Br", "8c", 0.2304, 0.2304, 0.2535]], "relaxed_in": "r²SCAN+rVV10", "starting_structure": "a calculated one from the Alexandria database"}, "ground_state": {"method": "r²SCAN+rVV10", "program": "our DFT code", "energy_above_hull_meV_per_atom": 18, "magnetic_order": "none"}, "notes_on_the_results": {"notes": ["The highest energy at which Cs 5p holds most of the states is −7.05 eV, and the next band begins 1.40 eV above that.", "The remaining notes are on the crystal's structure and ground state.", "The crystal's relaxation moved far from the starting structure.", "In our tests on compounds of Rh, Ir, Pd, Pt or Au with oxygen or a halogen, so narrow a gap in r²SCAN+rVV10 was typically 45 to 65% narrower than HSE06's, which may itself be too wide."]}, "run_times": {"this_property": ["Our DFT code, r²SCAN+rVV10 single point with density of states (8 atoms, 5×5×5 k-mesh, 11×11×11 k-mesh for the density of states): 33 s on 16 vCPUs (Intel Xeon)."]}}